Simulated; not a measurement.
{"formula": "Ti3Au4Zn2", "space_group": "C2/m", "property": "magnetic ground state among collinear orders", "method": {"name": "r²SCAN", "program": "dft", "known_error": "On metals with no moment on V to Ni or in an f shell in our tests, it told rightly whether a magnet has a net moment or is an antiferromagnet in 4 of 7, gave moments to 7 of 18 that have no magnetic order, and made weak magnets' moments several times too large. Its competing phases and elements may have used any of our builds. Put on one zero, their energies agreed within 0.13 meV per atom in nine of ten, but about one magnetic run in fifty ended in another state."}, "notes": ["The moments are spins alone, and a site's is that within a sphere whose radius is about 0.4 of its atom's shortest bond.", "A label such as Ti2 counts that element's sites, in the structure's order.", "The values with spin–orbit coupling rest on a further run, with no atom moved and the spins started along c. All the others leave it out.", "r²SCAN can give a metal moments that are too large, or that the real one lacks, and can choose the wrong order."], "caution": "Some of these results are doubtful; see the notes after them.", "structure": {"cell": {"a": 8.408, "b": 4.23, "c": 8.374, "beta": 99.69}, "sites": [["Ti", "2a", 0, 0, 0], ["Ti", "4i", 0.3343, 0, 0.4367], ["Au", "4i", 0.0081, 0, 0.3318], ["Au", "4i", 0.3356, 0, 0.1028], ["Zn", "4i", 0.3298, 0, 0.7736]], "relaxed_in": "r²SCAN", "starting_structure": "a calculated one from the Alexandria database"}, "values": {"magnetic_order": "antiferromagnetic", "kind_of_order_is_decided_in_this_method": true, "net_moment_μB_per_formula_unit": 0.0, "site_moments_μB": {"Ti2": [0.99, -0.99], "Au1": [0.05, -0.05]}, "with_spin_orbit": {"sizes_of_spin_moments_μB": {"Ti": {"from": 0.0, "to": 0.98}}}, "without_it_on_the_same_k_points": {"sizes_of_spin_moments_μB": {"Ti": {"from": 0.0, "to": 0.99}}}, "list_of_orders": [{"order": "the ground state's order", "energy_meV_per_magnetic_atom": -4.5}, {"order": "parallel spins", "energy_meV_per_magnetic_atom": 0}, {"order": "spins opposed in none of the Ti2–Ti2 pairs at 2.81 Å, 1/4 at 2.85 Å and none of the Ti1–Ti2 pairs at 4.22 Å", "energy_meV_per_magnetic_atom": 33}, {"order": "spins opposed in all of the Ti2–Ti2 pairs at 2.81 Å, none at 2.85 Å and all of the Ti1–Ti2 pairs at 4.22 Å", "energy_meV_per_magnetic_atom": 79}]}, "ground_state": {"method": "r²SCAN", "program": "dft", "energy_above_hull_meV_per_atom": 80}, "notes_on_the_results": {"notes": ["By their coarse meshes of k-points, the list's energies can be several meV off.", "Spins are parallel out to 7.25 Å, and opposed in all of the Ti2–Ti2 pairs at 7.52 Å and in none at 7.61 Å. The spins form (001) layers 1.1 to 7.2 Å apart, two up and two down.", "This is the lowest state found from 12 collinear starts. The list's distances and energies, per magnetic atom, are from rougher runs with fewer k-points, on the structure relaxed from parallel spins. With the full k-points, and relaxed only where that promised a gain, this state lies 4.3 meV per magnetic atom below parallel spins. Relaxing this order promised next to no gain, so its structure is the one to which the parallel start relaxed. The list leaves out further states, from +56 up. The atoms that count as magnetic here are 2/3 of the Ti."]}}